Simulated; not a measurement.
{"formula": "C12H17FN2O3", "space_group": "P-1", "property": "electric field gradients and quadrupole couplings", "method": {"name": "r²SCAN+rVV10", "program": "dft", "known_error": "In our tests on 74 crystals, 83 quadrupole couplings of various elements lay typically 10% from the measured ones, and within 25% four times in five, though small ones can be far off."}, "notes": ["The gradients are for atoms at rest. Vzz is the tensor's principal value of largest size. A coupling is the size of eQVzz/h, for the isotope's tabulated quadrupole moment Q (Stone, IAEA, INDC(NDS)-0833, 2021). A site's number counts its element's sites in the structure's order.", "Our tests had no ²H, and no ¹⁴N in a molecule. Where water or a CH₃, NH₃ or NH₄ group turns, a measured coupling is an average, and can be far smaller.", "The remaining notes are on the crystal's structure and ground state.", "In a crystal of molecules, the gap in r²SCAN+rVV10 was typically 35 to 45% narrower than by G₀W₀ in our tests."], "caution": "Some of these results are doubtful; see the notes after them.", "structure": {"cell": {"a": 5.299, "b": 9.473, "c": 12.088, "alpha": 81.04, "beta": 85.97, "gamma": 80.74}, "sites": [["C", "2i", 0.0273, 0.2887, 0.0375], ["C", "2i", 0.1307, 0.7643, 0.0436], ["C", "2i", 0.1993, 0.1662, 0.1052], ["C", "2i", 0.2533, 0.1852, 0.6143], ["C", "2i", 0.3029, 0.6429, 0.1125], ["C", "2i", 0.3379, 0.8293, 0.4912], ["C", "2i", 0.3435, 0.384, 0.4655], ["C", "2i", 0.3756, 0.2181, 0.1794], ["C", "2i", 0.3955, 0.0272, 0.3475], ["C", "2i", 0.41, 0.701, 0.5528], ["C", "2i", 0.4703, 0.699, 0.1877], ["C", "2i", 0.4595, 0.9088, 0.7537], ["H", "2i", 0.0032, 0.8255, 0.1007], ["H", "2i", 0.0199, 0.3772, 0.5684], ["H", "2i", 0.0825, 0.0927, 0.1565], ["H", "2i", 0.0998, 0.65, 0.905], ["H", "2i", 0.1444, 0.3655, 0.9906], ["H", "2i", 0.1527, 0.893, 0.5034], ["H", "2i", 0.1844, 0.5703, 0.1637], ["H", "2i", 0.2477, 0.8414, 0.9967], ["H", "2i", 0.2633, 0.2863, 0.236], ["H", "2i", 0.3173, 0.101, 0.0474], ["H", "2i", 0.2876, 0.8781, 0.7244], ["H", "2i", 0.3495, 0.7577, 0.2478], ["H", "2i", 0.3851, 0.9928, 0.8051], ["H", "2i", 0.423, 0.5773, 0.0559], ["H", "2i", 0.4113, 0.2272, 0.8617], ["H", "2i", 0.403, 0.3888, 0.7652], ["H", "2i", 0.5008, 0.2852, 0.1274], ["O", "2i", 0.0983, 0.1365, 0.682], ["O", "2i", 0.1936, 0.0866, 0.3832], ["O", "2i", 0.2703, 0.5034, 0.4124], ["N", "2i", 0.1966, 0.3191, 0.5506], ["N", "2i", 0.4987, 0.8885, 0.4076], ["F", "2i", 0.2532, 0.6439, 0.6325]], "relaxed_in": "r²SCAN+rVV10", "starting_structure": "a measured one from the Crystallography Open Database"}, "values": {"sites": {"C1": {"Vzz_1e21_V_per_m2": -0.33, "asymmetry": 0.48}, "C2": {"Vzz_1e21_V_per_m2": -0.37, "asymmetry": 0.39}, "C3": {"Vzz_1e21_V_per_m2": -0.39, "asymmetry": 0.93}, "C4": {"Vzz_1e21_V_per_m2": -2.14, "asymmetry": 0.84}, "C5": {"Vzz_1e21_V_per_m2": -0.39, "asymmetry": 0.4}, "C6": {"Vzz_1e21_V_per_m2": -3.34, "asymmetry": 0.22}, "C7": {"Vzz_1e21_V_per_m2": 3.07, "asymmetry": 0.72}, "C8": {"Vzz_1e21_V_per_m2": 0.92, "asymmetry": 0.75}, "C9": {"Vzz_1e21_V_per_m2": -3.99, "asymmetry": 0.89}, "C10": {"Vzz_1e21_V_per_m2": 4.11, "asymmetry": 0.54}, "C11": {"Vzz_1e21_V_per_m2": 0.48, "asymmetry": 0.31}, "C12": {"Vzz_1e21_V_per_m2": 1.36, "asymmetry": 0.28}, "H1": {"Vzz_1e21_V_per_m2": 2.7, "asymmetry": 0.02, "isotope": "2H", "quadrupole_coupling_size_MHz": 0.187, "highest_NQR_line_MHz": 0.141}, "H2": {"Vzz_1e21_V_per_m2": 2.62, "asymmetry": 0.19, "isotope": "2H", "quadrupole_coupling_size_MHz": 0.181, "highest_NQR_line_MHz": 0.144}, "H3": {"Vzz_1e21_V_per_m2": 2.69, "asymmetry": 0.03, "isotope": "2H", "quadrupole_coupling_size_MHz": 0.186, "highest_NQR_line_MHz": 0.141}, "H4": {"Vzz_1e21_V_per_m2": 2.7, "asymmetry": 0.02, "isotope": "2H", "quadrupole_coupling_size_MHz": 0.186, "highest_NQR_line_MHz": 0.141}, "H5": {"Vzz_1e21_V_per_m2": 2.72, "asymmetry": 0.02, "isotope": "2H", "quadrupole_coupling_size_MHz": 0.188, "highest_NQR_line_MHz": 0.142}, "H6": {"Vzz_1e21_V_per_m2": 2.75, "asymmetry": 0.05, "isotope": "2H", "quadrupole_coupling_size_MHz": 0.19, "highest_NQR_line_MHz": 0.145}, "H7": {"Vzz_1e21_V_per_m2": 2.73, "asymmetry": 0.02, "isotope": "2H", "quadrupole_coupling_size_MHz": 0.189, "highest_NQR_line_MHz": 0.142}, "H8": {"Vzz_1e21_V_per_m2": 2.72, "asymmetry": 0.03, "isotope": "2H", "quadrupole_coupling_size_MHz": 0.188, "highest_NQR_line_MHz": 0.142}, "H9": {"Vzz_1e21_V_per_m2": 2.73, "asymmetry": 0.04, "isotope": "2H", "quadrupole_coupling_size_MHz": 0.189, "highest_NQR_line_MHz": 0.144}, "H10": {"Vzz_1e21_V_per_m2": 2.7, "asymmetry": 0.03, "isotope": "2H", "quadrupole_coupling_size_MHz": 0.186, "highest_NQR_line_MHz": 0.141}, "H11": {"Vzz_1e21_V_per_m2": 2.69, "asymmetry": 0.04, "isotope": "2H", "quadrupole_coupling_size_MHz": 0.186, "highest_NQR_line_MHz": 0.141}, "H12": {"Vzz_1e21_V_per_m2": 2.79, "asymmetry": 0.03, "isotope": "2H", "quadrupole_coupling_size_MHz": 0.193, "highest_NQR_line_MHz": 0.146}, "H13": {"Vzz_1e21_V_per_m2": 2.73, "asymmetry": 0.05, "isotope": "2H", "quadrupole_coupling_size_MHz": 0.188, "highest_NQR_line_MHz": 0.144}, "H14": {"Vzz_1e21_V_per_m2": 2.74, "asymmetry": 0.02, "isotope": "2H", "quadrupole_coupling_size_MHz": 0.189, "highest_NQR_line_MHz": 0.143}, "H15": {"Vzz_1e21_V_per_m2": 2.81, "asymmetry": 0.02, "isotope": "2H", "quadrupole_coupling_size_MHz": 0.194, "highest_NQR_line_MHz": 0.147}, "H16": {"Vzz_1e21_V_per_m2": 2.82, "asymmetry": 0.03, "isotope": "2H", "quadrupole_coupling_size_MHz": 0.195, "highest_NQR_line_MHz": 0.148}, "H17": {"Vzz_1e21_V_per_m2": 2.77, "asymmetry": 0.03, "isotope": "2H", "quadrupole_coupling_size_MHz": 0.191, "highest_NQR_line_MHz": 0.145}, "O1": {"Vzz_1e21_V_per_m2": -14.4, "asymmetry": 0.29, "isotope": "17O", "quadrupole_coupling_size_MHz": 8.94, "highest_NQR_line_MHz": 2.64}, "O2": {"Vzz_1e21_V_per_m2": -15.9, "asymmetry": 0.11, "isotope": "17O", "quadrupole_coupling_size_MHz": 9.82, "highest_NQR_line_MHz": 2.94}, "O3": {"Vzz_1e21_V_per_m2": -14.5, "asymmetry": 0.3, "isotope": "17O", "quadrupole_coupling_size_MHz": 8.99, "highest_NQR_line_MHz": 2.65}, "N1": {"Vzz_1e21_V_per_m2": -5.96, "asymmetry": 0.57, "Vzz_axis": "at 89° to the line to its nearest atom, an H", "isotope": "14N", "quadrupole_coupling_size_MHz": 2.94, "highest_NQR_line_MHz": 2.63}, "N2": {"Vzz_1e21_V_per_m2": -6.95, "asymmetry": 0.1, "Vzz_axis": "at 90° to its shortest bond (to C)", "isotope": "14N", "quadrupole_coupling_size_MHz": 3.44, "highest_NQR_line_MHz": 2.66}, "F": {"Vzz_1e21_V_per_m2": 28.8, "asymmetry": 0.15}}}, "ground_state": {"method": "r²SCAN+rVV10", "program": "dft", "energy_above_hull_meV_per_atom": 176, "magnetic_order": "none"}, "notes_on_the_results": {"notes": ["By Löwdin's projections, N1's p orbital along the axis of Vzz holds 1.55 electrons, and the two across it 1.25 each on average; N2's p orbital along the axis of Vzz holds 1.53 electrons, and the two across it 1.19 each on average. These counts move charge from anions to cations, so they compare only between sites with like neighbours, and to about 0.03 electron. In our tests such counts followed large changes of a gradient, but not always those of about 10%.", "Where the asymmetry is near 1, Vzz's sign and axis say little.", "The remaining notes are on the crystal's structure and ground state.", "Its volume ends 6% smaller than in the measured structure from which it began. The calculation leaves out thermal and zero-point expansion."]}, "run_times": {"this_property": ["r²SCAN+rVV10 single point with electric field gradients (70 atoms, 80 k-points): 29 s on 16 vCPUs (AMD EPYC).", "r²SCAN+rVV10 single point (70 atoms, 80 k-points): 77 s on 16 vCPUs (Intel Xeon).", "Together these used 28 vCPU-minutes."]}}